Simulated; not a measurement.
{"formula": "Tl2AgRhF6", "space_group": "Fm-3m", "property": "refractive index and optical absorption", "method": {"name": "r²SCAN by independent particles, moved to HSE06's gap, without excitons, local fields, phonons or spin–orbit coupling", "program": "dft"}, "notes": ["If this gap lies between the filled and the empty d levels of Rh, excitations within that shell can absorb light far below it.", "The onsets share the error of HSE06's gap. In our tests on 13 compounds of Ru, Rh or Os without moments, to which it gave under 2.3 eV, HSE06's gap was always wider than the measured one, by 0.35 eV on average.", "In our tests on five halides of Tl or Pb, HSE06's gap with the coupling was 0.4 to 1.0 eV narrower than the measured one.", "The remaining notes are on the crystal's structure and ground state.", "r²SCAN puts Cu's and Ag's filled d levels too high, so such a compound's gap is typically 1 to 2 eV too narrow, and can close.", "With spin–orbit coupling a gap in r²SCAN is usually too narrow, so it needn't be nearer the real one than the gap without."], "caution": "Some of these results are doubtful; see the notes after them.", "values": {"refractive_index_at_long_wavelengths": 1.91, "electronic_permittivity": 3.64, "refractive_index_at_589_nm": 1.97, "abbe_number": 21, "onset_of_direct_absorption_at_1_per_μm_eV": 3.7, "onset_above_band_gap_eV": 0.45, "onset_of_direct_absorption_at_10_per_μm_eV": 4.34, "direct_absorption_at_589_nm_per_μm": 0, "efficiency_of_an_ideal_solar_cell_0.5_μm_thick_by_direct_absorption_percent": 0.8}, "structure": {"cell": {"a": 8.672}, "sites": [["Tl", "8c", 0.25, 0.25, 0.25], ["Ag", "4a", 0, 0, 0], ["Rh", "4b", 0.5, 0.5, 0.5], ["F", "24e", 0.2704, 0, 0]], "relaxed_in": "r²SCAN", "starting_structure": "a calculated one from the Alexandria database"}, "ground_state": {"method": "r²SCAN", "program": "dft", "energy_above_hull_meV_per_atom": 0, "magnetic_order": "none"}, "notes_on_the_results": {"notes": ["The shift to HSE06's gap, of 1.63 eV, is probably set by d or f levels. It would then be false for the other transitions, and this spectrum far from the real one.", "Every transition is moved up by 1.63 eV, which makes the least direct gap 3.25 eV, as in HSE06. That is also its band gap.", "The transition across r²SCAN's least direct gap, at X, is forbidden or nearly so: its Kane energy 2|p|²/m is under 0.01 eV. No transition at that point up to 3.0 eV higher has a mean Kane energy of 1 eV.", "Direct absorption that is under 1 per μm, but can still matter in a thick piece, begins at the least direct gap of 3.25 eV.", "Up to 10 eV, the mean ε₂, smoothed by 0.1 eV, has peaks of 4.8 at 4.9 eV, 0.72 at 6.3 eV, 5.5 at 8.2 eV and 5.3 at 9.6 eV.", "The shift exceeds the gap that it corrects, so the strength of the absorption near the edge is uncertain. If p, d or f levels of Tl form a band edge, spin–orbit coupling mixes them, which can brighten a weak or forbidden transition, though not one that parity forbids.", "Spin–orbit coupling, which is left out, narrows the least direct gap by 0.09 eV, and may move the onsets by as much."], "on_the_method": {"known_error": "In our test on pyrite, in which so large a shift was set by d levels, this method put the edge of absorption over 1 eV too high."}}, "run_times": {"this_property": ["HSE06 single point (10 atoms, 4×4×4 k-mesh): 8 s on 16 vCPUs (Intel Xeon).", "r²SCAN single point with independent-particle optics (10 atoms, 5×5×5 k-mesh, 91 bands, k·p interpolation between the k-points): 26 s on 4 vCPUs (Intel Xeon).", "r²SCAN single point with independent-particle optics (10 atoms, 5×5×5 k-mesh, 1 k-point for the optics, 21 empty bands): 9 s on 4 vCPUs (Intel Xeon).", "Together these used 4.5 vCPU-minutes."]}}